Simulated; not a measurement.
{"formula": "Sr2ZnS3", "space_group": "Pnma", "property": "point defect", "of": {"defect": "N on S's site", "site": ["S", "4c", 0.0061, 0.25, 0.4006]}, "method": {"name": "r²SCAN supercell at one k-point, searched from several starting structures in PBEsol, corrected for its size, and set against HSE06's band edges", "program": "VASP 6.6.1, with our DFT code for the band edges and the permittivity, and pydefect 0.10.1 for the correction", "known_error": "Twenty-four acceptors' levels were 0.26 eV from measured ones on average, and mostly too deep; formation energies were 0.5 eV off for Schottky and Frenkel pairs, nearly all in halides, and a like calculation of neutral oxygen vacancies was 0.8 eV off."}, "notes": ["N₂ is taken as no richer than at 1000 K and 1 bar, and all else is at 0 K.", "The remaining notes are on the crystal's structure and ground state.", "The gap in r²SCAN is typically 20 to 30% too narrow, by our tests."], "caution": "Some of these results are doubtful; see the notes after them.", "values": {"host_band_gap_eV": 3.38, "stable_charges": null, "transition_levels": [{"charges": "+3/+2", "above_valence_band_eV": 0.27, "below_conduction_band_eV": 3.11}, {"charges": "+2/+1", "above_valence_band_eV": null, "below_conduction_band_eV": null}, {"charges": "+1/0", "above_valence_band_eV": null, "below_conduction_band_eV": null}, {"charges": "0/-1", "above_valence_band_eV": 1.32, "below_conduction_band_eV": 2.06}], "formation_energy_with_fermi_level_at_valence_band_top_eV": {"+3": 1.62, "+2": 1.88, "+1": null, "0": 3.05, "-1": 4.37}, "formation_energy_with_fermi_level_in_mid_gap_eV": 2.68, "growth_for_these_energies": {"favours_the_defect": "most", "chemical_potentials_from_elements_at_0_K_eV": {"N": -1.03, "S": -1.96}, "in_equilibrium_with": ["the phases into which the crystal would decompose, in its place", "N₂ gas at 1000 K and 1 bar", "elemental Zn", "solid ZnS from the Materials Project"]}, "unpaired_electrons": {"+3": 0, "+2": 1, "+1": 0, "0": 1, "-1": 0}, "capture_of_a_carrier": {"charge_before": 0, "captures": "electron", "zero_phonon_line_eV": 2.06, "relaxation_energy_eV": 0.76, "mean_phonon_energy_meV": 25, "huang_rhys_factor": 30.0, "classical_barrier_to_nonradiative_capture_eV": 0.56, "emission_peak_if_radiative_eV": 1.3, "emission_width_at_300_K_eV": 0.48}}, "structure": {"cell": {"a": 8.481, "b": 4.072, "c": 16.438}, "sites": [["Sr", "4c", 0.0804, 0.25, 0.2149], ["Sr", "4c", 0.2424, 0.25, 0.9579], ["Zn", "4c", 0.128, 0.25, 0.6338], ["S", "4c", 0.0061, 0.25, 0.4006], ["S", "4c", 0.1812, 0.25, 0.7737], ["S", "4c", 0.3737, 0.25, 0.5719]], "relaxed_in": "r²SCAN", "starting_structure": "a calculated one from the Materials Project"}, "ground_state": {"method": "r²SCAN", "program": "our DFT code", "energy_above_hull_meV_per_atom": 36, "magnetic_order": "none"}, "notes_on_the_results": {"notes": ["Charges from +3 to −1 were calculated, in a supercell of 96 atoms whose images lie 11.8 Å apart. There, at one mean-value k-point, away from Γ, VASP relaxed 21 defect structures with PBEsol, and then, with r²SCAN, the best at each charge that the defect held. A relaxation stops, often at its first step in the second functional, once it is predicted to gain under 4 meV more in the first or 8 meV in the second, and that gain is counted. One that runs out of steps may have up to 50 meV left. The size correction (after Kumagai and Oba) uses a static permittivity of 11.5 to 12.2 by axis. Of three sites it is on the one that is lowest at a charge of −1, by 0.18 and 0.30 eV in PBEsol. Its other charges were started only there, and on another site its levels may differ.", "Aligned by the mean electrostatic potential, HSE06's valence-band top lies 0.43 eV below r²SCAN's, and its conduction-band bottom 0.16 eV above r²SCAN's, whose gap is 2.79 eV with the supercell's settings. Unless it is said below, a deep level stays put while those edges move, so its depth changes by that edge's shift.", "At a charge of −1, it has 2 Zn at 1.97 Å and 4 Sr at 2.74 to 3.26 Å, where S had 2 Zn at 2.40 Å and 4 Sr at 3.09 to 3.23 Å. At a charge of 0, with one unpaired electron and 85% of the atoms' spin on one N, it has 2 Zn at 2.01 Å and 3 Sr at 2.98 to 3.08 Å, where S had 2 Zn at 2.40 Å and 4 Sr at 3.09 to 3.23 Å (of which 1 Sr is now 3.52 Å away). At a charge of +2, with one unpaired electron and 88% of the atoms' spin on one N and one S, it has 1 S at 1.66 Å, 1 Zn at 1.95 Å and 1 Sr at 2.51 Å, where S had 2 Zn at 2.40 Å and 4 Sr at 3.09 to 3.23 Å (of which 3 Sr are now 4.64 to 5.61 Å away and 1 Zn is now 4.71 Å away), and lies 3.1 Å off the site. At a charge of +3, it has 1 S at 1.61 Å, 1 Zn at 1.97 Å and 1 Sr at 2.62 Å, where S had 2 Zn at 2.40 Å and 4 Sr at 3.09 to 3.23 Å (of which 3 Sr are now 5.00 to 5.46 Å away and 1 Zn is now 4.65 Å away), and lies 3.3 Å off the site, and one S atom has moved 1.0 Å away from the defect's site.", "These energies put the crystal 36 meV per atom above its competing phases of other formulas, so it is taken as level with them, which narrows the chemical potentials' range or fixes them.", "At a charge of 0 the defect can capture an electron from the conduction-band bottom, which frees 2.06 eV. The atoms then move, by 4.9 amu^½ Å in mass-weighted distance, and give 0.76 eV to phonons, so the emission peaks at 1.30 eV. Of that relaxation, 0.19 eV is the correction for the cell's size, mostly for the ions' polarisation beyond it. The motion and its forces are only those within the cell. By the forces that set off that motion, the phonons' mean energy is 25 meV, and so the Huang–Rhys factor is 30. That makes the band 0.33 eV wide at half its height in the cold, and 0.48 eV at 300 K. The two states' parabolas cross 0.56 eV up, which is the classical barrier to capture without light. Any error in HSE06's gap passes into these energies. Stiff modes rule the phonons' mean energy, so the Huang–Rhys factor is a lower bound. In our tests in GaN, this method's emission peaks were 0.15 to 0.9 eV too low.", "That near the valence-band top, and at so high a charge, (+3/+2) may not lie in the gap at all, given the error of the correction for the cell's size.", "The closed shell at a charge of +1 came out unstable beside a stable open one, from whose structure it wasn't started. So a lower form or spin of it may have been missed, and its energy and levels aren't settled.", "These numbers aren't settled, and are only for information. The charges that came out stable are +3, +2, 0 and −1. With the Fermi level at the valence-band top, the formation energy came out at 3.02 eV at a charge of +1. Counted from the valence-band top, the runs put the level (+2/0) at 0.58 eV.", "The level (+3/+2) lies inside r²SCAN's own valence band, and would leave the gap if it moved with that edge to HSE06's. Its structure at a charge of +1 isn't described here, and may differ by bonds that are broken or made. At a charge of +2 and +3 it has moved so far that it is really an interstitial beside a vacancy. Only the nearest neighbours are listed, so longer bonds may be left out. HSE06 often makes so wide a gap too narrow, by a few tenths of an eV or, in the widest, by over 2 eV, so levels may lie further from one edge or both than is given, and one just inside the true gap may be missed. The edges' error also passes into the formation energies of charged states, and of those with a shallow or localised carrier."]}, "run_times": {"this_property": ["Our DFT code, r²SCAN single point (24 atoms, 16 k-points): 11 s on 4 vCPUs (AMD EPYC 9R45).", "Our DFT code, HSE06 single point (24 atoms, 24 k-points): 1.8 min on 32 vCPUs (AMD EPYC).", "Our DFT code, r²SCAN single point with band energies (24 atoms, 32 k-points, bands at 4 k-points): 33 s on 4 vCPUs (AMD EPYC).", "Our DFT code, r²SCAN DFPT Γ-point phonons, permittivity and Born charges with their ground state (24 atoms, 30 k-points, further k-points of its own for the field's response): 2.3 min on 16 vCPUs (AMD EPYC).", "pydefect, finite-size charge corrections, 24 runs: 2 to 4 s each on 4 vCPUs (Intel Xeon), summing to 62 s.", "Its runs, timed or not, include those on the perfect crystal, and any on an element, but not those behind its hull of competing phases."]}}